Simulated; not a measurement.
{"formula": "EuB6", "space_group": "Pm-3m", "property": "the band gap in LAK, TASK, mTASK or HLE17, semilocal stand-ins for a hybrid", "method": {"name": "a meta-GGA made for gaps, starting from the crystal as relaxed in r²SCAN", "program": "VASP 6.6.1", "settings": {"functional": "HLE17"}, "run_in": "HLE17", "in_general": "Each meta-GGA is self-consistent on the ground state's structure and magnetic order, without spin–orbit coupling. In our tests against measured gaps, mean errors for s–p semiconductors and wide-gap insulators were: TASK +0.1 and −0.5 eV, mTASK +0.4 and +0.5, LAK −0.2 and −2.4, HLE17 −0.3 and −1.7, and r²SCAN −0.6 and −2.5. All were low for oxides with empty d shells, and TASK averaged −0.7 in oxides and fluorides. VASP gives the levels, and our own scripts find the band edges. Any check in GPAW calls Libxc through a wrapper of our own for LAK and HLE17, and makes some of its PAW files afresh.", "caveats": ["In an insulator, potentials of this kind put the f levels of Eu too near the Fermi level. So a real gap that involves them usually comes out too small, and is often missing where the shell holds electrons.", "HLE17's authors scaled its exchange and correlation empirically, partly to match semiconductors' measured band gaps, and this crystal may have been among those used."]}, "notes": ["In an insulator, potentials of this kind put the f levels of Eu too near the Fermi level. So a real gap that involves them usually comes out too small, and is often missing where the shell holds electrons."], "values": {"band_gap_in_HLE17_in_eV": 0, "excess_of_the_least_direct_gap_over_the_band_gap_in_HLE17_in_eV": null}, "structure": {"cell": {"a": 4.153}, "sites": [["Eu", "1a", 0, 0, 0], ["B", "6f", 0.2016, 0.5, 0.5]], "relaxed_in": "r²SCAN", "starting_structure": "a measured one from the Crystallography Open Database"}, "notes_on_the_results": {"notes": ["Band gap in HLE17, by VASP, on the structure and in the magnetic order that r²SCAN gave: none, as the valence and conduction bands overlap, by at least 0.08 eV. It is a half-metal, with a gap of 0.29 eV in the minority spin. It keeps the ground state's symmetry and order of moments, so a gapped state with the orbitals or the charges ordered otherwise would be missed.", "Band gap in r²SCAN itself, by our DFT code in the ground state: none, so it is a metal.", "Moments within atomic spheres in HLE17: Eu 6.96 μB (r²SCAN has 6.73)."]}, "run_times": {"this_calculation": ["VASP, HLE17 ground state and band-edge search, including its r²SCAN start (7 atoms, 500 k-points, spin-polarised): 4.9 min on 16 vCPUs (Intel Xeon)."]}}